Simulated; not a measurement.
{"formula": "SrPtCd", "space_group": "Pnma", "property": "plasma frequency and Fermi velocity", "method": {"name": "r²SCAN", "program": "The DFT code and BoltzTraP2 26.3.1", "known_error": "In our tests on 28 metals, its plasma frequencies missed the measured ones by 13% in the median and were mostly too high, most of all in the magnets Fe and FeSn, at 1.7 and 2.6 times the measured."}, "notes": ["BoltzTraP2 interpolated the bands from 2160 irreducible k-points. The sums over the Fermi surface are at 300 K, without spin–orbit coupling. The plasma frequency is Drude's, unscreened. All electrons are taken to have one mean free path λ, which isn't calculated. Correlations that make electrons heavier are left out."], "structure": {"cell": {"a": 7.545, "b": 4.483, "c": 8.608}, "sites": [["Sr", "4c", 0.0287, 0.25, 0.1812], ["Pt", "4c", 0.2711, 0.25, 0.8782], ["Cd", "4c", 0.1444, 0.25, 0.5664]], "relaxed_in": "r²SCAN", "starting_structure": "a measured one from the Crystallography Open Database"}, "values": {"plasma_frequency_eV": 3.98, "rms_fermi_velocity_1e5_m_per_s": 6.55, "resistivity_times_mean_free_path_1e-16_ohm_m2": 21.3, "lowest_plasma_frequency_eV": 3.77, "highest_plasma_frequency_eV": 4.29, "resistivity_times_mean_free_path_along_best_axis_1e-16_ohm_m2": 18.8, "resistivity_times_mean_free_path_along_worst_axis_1e-16_ohm_m2": 24.3}, "ground_state": {"method": "r²SCAN", "program": "dft", "energy_above_hull_meV_per_atom": 0, "magnetic_order": "none"}, "notes_on_the_results": {"notes": ["The plasma frequency is 4.29 eV along b, 3.87 along c and 3.77 along a, with a root mean square of 3.98. On their own k-mesh, these sums have 0.34 states per eV and atom at the Fermi level.", "The resistivity times λ is 18.8 × 10⁻¹⁶ Ω m² along b, 21.6 along c and 24.3 along a, with a harmonic mean of 21.3."]}, "run_times": {"this_property": ["r²SCAN single point with band energies, 10 runs (12 atoms, 168 k-points): from 15 s (bands at 60 k-points) to 68 s (bands at 1,080 k-points) on 16 vCPUs (AMD EPYC), summing to 6.3 min.", "BoltzTraP2, band interpolation and Boltzmann transport, 5 runs (12 atoms, 6 bands): from 5 s (140 irreducible k-points) to 27 s (2,160 irreducible k-points) on 4 vCPUs (Intel Xeon), summing to 52 s.", "Together these used 1.7 vCPU-hours."]}}